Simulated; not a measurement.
{"formula": "Hf2Pt9In", "space_group": "P4/mmm", "property": "electric field gradients and quadrupole couplings", "method": {"name": "r²SCAN", "program": "dft", "known_error": "These runs use's own PAW data, which differ from the ground state's."}, "notes": ["The gradients are for atoms at rest. Vzz is the tensor's principal value of largest size. A coupling is the size of eQVzz/h, for the isotope's tabulated quadrupole moment Q (Stone, IAEA, INDC(NDS)-0833, 2021). A site's number counts its element's sites in the structure's order.", "Spin–orbit coupling is left out, which can move the gradients at and beside Hf, Pt and In. In our tests it moved some heavy elements' by next to nothing, and Bi's in Bi₂Se₃ by over half."], "caution": "Some of these results are doubtful; see the notes after them.", "values": {"sites": {"Hf": {"Vzz_1e21_V_per_m2": -0.82, "asymmetry": 0.0, "isotope": "177Hf", "quadrupole_coupling_size_MHz": 67.2, "highest_NQR_line_MHz": 14.4}, "Pt1": {"Vzz_1e21_V_per_m2": -10.7, "asymmetry": 0.0, "Vzz_axis": "along c"}, "Pt2": {"Vzz_1e21_V_per_m2": -7.66, "asymmetry": 0.14, "Vzz_axis": "at right angles to c"}, "Pt3": {"Vzz_1e21_V_per_m2": -8.77, "asymmetry": 0.0, "Vzz_axis": "along c"}, "Pt4": {"Vzz_1e21_V_per_m2": -11.4, "asymmetry": 0.01, "Vzz_axis": "at right angles to c"}, "In": {"Vzz_1e21_V_per_m2": 2.17, "asymmetry": 0.0, "isotope": "115In", "quadrupole_coupling_size_MHz": 40.6, "highest_NQR_line_MHz": 6.76}}}, "structure": {"cell": {"a": 4.009, "c": 12.026}, "sites": [["Hf", "2g", 0, 0, 0.3317], ["Pt", "1c", 0.5, 0.5, 0], ["Pt", "2e", 0, 0.5, 0.5], ["Pt", "2h", 0.5, 0.5, 0.3349], ["Pt", "4i", 0, 0.5, 0.1712], ["In", "1a", 0, 0, 0]], "relaxed_in": "r²SCAN", "starting_structure": "a calculated one from the Alexandria database"}, "ground_state": {"method": "r²SCAN", "program": "dft", "energy_above_hull_meV_per_atom": 0, "magnetic_order": "none"}, "notes_on_the_results": {"notes": ["By Löwdin's projections in the DFT code, Pt1's d orbitals hold 9.07 electrons, and dxy + dx²−y² − (dxz + dyz)/2 − dz² is +0.04, with z along the axis of Vzz; Pt3's d orbitals hold 8.96 electrons, and dxy + dx²−y² − (dxz + dyz)/2 − dz² is −0.01, with z along the axis of Vzz; Pt4's d orbitals hold 9.00 electrons, and dxy + dx²−y² − (dxz + dyz)/2 − dz² is +0.02, with z along the axis of Vzz. These counts move charge from anions to cations, so they compare only between sites with like neighbours, and to about 0.03 electron. A positive imbalance makes Vzz more positive, but uneven p orbitals, which aren't counted, often outweigh it.", "The gradient at Pt1, Pt2, Pt3 and Pt4 is what is left of large parts that cancel.", "At Hf and In, a coarser mesh of k-points may change the gradient by up to a quarter, or by 0.04 × 10²¹ V/m² where it is small.", "We haven't compared a gradient at Pt1, Pt2, Pt3 and Pt4 with measurement, so the known error doesn't cover it."]}, "run_times": {"this_property": ["r²SCAN single point with electric field gradients (12 atoms, 968 k-points): 2.3 min on 4 vCPUs (Intel Xeon).", "r²SCAN single point with electric field gradients on a coarser k-mesh as a check (12 atoms, 432 k-points): 14 s on 4 vCPUs (AMD EPYC).", "r²SCAN single point (12 atoms, 432 k-points): 39 s on 4 vCPUs (AMD EPYC).", "Together these used 13 vCPU-minutes."]}}